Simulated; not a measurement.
{"formula": "Sc3RhIn2", "space_group": "Cmmm", "property": "plasma frequency and Fermi velocity", "method": {"name": "r²SCAN", "program": "The DFT code and BoltzTraP2 26.3.1", "known_error": "In our tests on 28 metals, its plasma frequencies missed the measured ones by 13% in the median and were mostly too high, most of all in the magnets Fe and FeSn, at 1.7 and 2.6 times the measured."}, "notes": ["BoltzTraP2 interpolated the bands from 380 irreducible k-points. The sums over the Fermi surface are at 300 K, without spin–orbit coupling. The plasma frequency is Drude's, unscreened. All electrons are taken to have one mean free path λ, which isn't calculated. Correlations that make electrons heavier are left out."], "values": {"plasma_frequency_eV": 2.8, "rms_fermi_velocity_1e5_m_per_s": 3.29, "resistivity_times_mean_free_path_1e-16_ohm_m2": 22.3, "lowest_plasma_frequency_eV": 2.36, "highest_plasma_frequency_eV": 3.01, "resistivity_times_mean_free_path_along_best_axis_1e-16_ohm_m2": 19.7, "resistivity_times_mean_free_path_along_worst_axis_1e-16_ohm_m2": 29.5}, "structure": {"cell": {"a": 4.814, "b": 14.63, "c": 6.972}, "sites": [["Sc", "4k", 0, 0, 0.2389], ["Sc", "8n", 0, 0.3246, 0.2183], ["Rh", "4i", 0, 0.1464, 0], ["In", "2b", 0.5, 0, 0], ["In", "2c", 0.5, 0, 0.5], ["In", "4j", 0, 0.1654, 0.5]], "relaxed_in": "r²SCAN", "starting_structure": "a calculated one from the Alexandria database"}, "ground_state": {"method": "r²SCAN", "program": "dft", "energy_above_hull_meV_per_atom": 62, "magnetic_order": "none"}, "notes_on_the_results": {"notes": ["The plasma frequency is 3.01 eV along a, 2.98 along b and 2.36 along c, with a root mean square of 2.80. On their own k-mesh, these sums have 0.56 states per eV and atom at the Fermi level.", "The resistivity times λ is 19.7 × 10⁻¹⁶ Ω m² along a, 20.2 along b and 29.5 along c, with a harmonic mean of 22.3."]}, "run_times": {"this_property": ["r²SCAN single point with band energies, 5 runs (12 atoms, 192 k-points): from 11 s (bands at 70 k-points) to 23 s (bands at 320 k-points) on 16 vCPUs, summing to 85 s.", "BoltzTraP2, band interpolation and Boltzmann transport, 3 runs (12 atoms): from 2 s (6 bands, 70 irreducible k-points) to 3 s (7 bands, 380 irreducible k-points) on 4 vCPUs (Intel Xeon), summing to 8 s.", "Together these used 23 vCPU-minutes."]}}